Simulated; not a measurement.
{"formula": "TiAl3", "space_group": "I4/mmm", "property": "barrier to an atom's migration", "of": {"atom": "Al", "mechanism": "interstitial", "path": "the easiest"}, "method": {"name": "r²SCAN in a supercell, on paths from nudged elastic bands in the learned potential PET-MAD", "program": "The DFT code, with UPET 0.3.1 and ASE 3.30 for the paths"}, "notes": ["The barrier is the least energy, above the lowest form of one isolated interstitial, at which the hops that were found join into an endless path. The energy to make the interstitial, its binding to other defects, and zero-point motion are left out.", "The supercell has 80 atoms and repeats every 8.6 Å, with the crystal's lattice held. The interstitial is neutral, since the crystal is a metal.", "The potential's own values, the hops' lengths and the size corrections come from structures that the learned potential PET-MAD relaxed and DFT didn't. The potential was trained on r²SCAN.", "Each energy has its own size correction, for the strain between the defect and its periodic copies, which the potential finds in a cell of 320 atoms.", "An element's sites are numbered in the order in which the structure lists them.", "Fixed settings of the search for hops, unless a run says otherwise: BFGS relaxes the defect's forms to 0.015 eV/Å or for 150 steps, whichever comes first. A band starts with 5 to 9 images between its ends, and has springs of 1 eV/Å² and the improved tangent. FIRE moves it to 0.3 eV/Å or for 25 steps, and then, with its top image climbing and looser limits for the others, to 0.04 eV/Å or for 80 steps. A band that passes a resting place is split there. A top image that hasn't settled is then moved on its own, by BFGS. A hop is given up if its ends relax to other places, if over 0.12 eV/Å is left on its top image, or if an atom jumps over 2.2 Å between images. In a larger cell BFGS relaxes each form and saddle to 0.01 eV/Å or for 110 steps, with a saddle kept from moving along its band. Any band still running 120 minutes into the search is stopped, and so is any relaxation at 180 minutes.", "Fixed settings of DFT's correction of a hop: it takes up to 10 quasi-Newton steps, which start from the potential's force constants and move no atom over 0.2 Å. They end once the next is predicted to change the energy by under 0.02 eV, or 0.06 after the last that is allowed, and that change is added. A saddle whose first forces reach 0.15 eV/Å (rms) is also tested by a step off it."], "caution": "Some of these results are doubtful; see the notes after them.", "values": {"barrier_eV": 0.92, "path_crosses_the_crystal": "in the ab plane", "hops_calculated_in_DFT": [{"between": "two like forms of the interstitial", "atoms_move_by_Å": [2.15, 2.15, 1.16, 1.16], "saddle_above_the_lowest_form_eV": 0.92}], "neighbours_of_the_atom_that_moves_farthest": {"at_the_limiting_saddle": "5 Al at 2.36 to 2.63 Å and 3 Ti at 2.65 to 2.85 Å", "nearest_other_atom_there": "Al at 3.15 Å", "nearest_Al_when_it_is_on_its_lattice_site": "8 at 2.72 to 2.88 Å"}, "size_correction_in_the_barrier_eV": -0.06, "by_the_learned_potential_alone": {"barrier_eV": 1.0, "energies_along_the_limiting_hop_without_size_correction_eV": [0.0, 0.31, 0.82, 1.06, 0.84, 0.32, 0.0], "limiting_hop_bows_by_Å": 0.2}}, "structure": {"cell": {"a": 3.853, "c": 33.607}, "sites": [["Ti", "4e", 0, 0, 0.0583], ["Ti", "4e", 0, 0, 0.3136], ["Al", "4c", 0, 0.5, 0], ["Al", "4d", 0, 0.5, 0.25], ["Al", "4e", 0, 0, 0.1873], ["Al", "4e", 0, 0, 0.4377], ["Al", "8g", 0, 0.5, 0.1236]], "relaxed_in": "r²SCAN", "starting_structure": "a calculated one from the Materials Cloud three-dimensional crystals database, as copied in the data set Massive Atomic Diversity"}, "ground_state": {"method": "r²SCAN", "program": "dft", "energy_above_hull_meV_per_atom": 0, "magnetic_order": "none"}, "notes_on_the_results": {"notes": ["As the potential relaxes it, without DFT, the interstitial is a pair of Al atoms 2.34 Å apart, in place of one on a site of Al3.", "On the potential's interstitial and saddle, r²SCAN found forces of 0.09 eV/Å (rms). Relaxing them in r²SCAN moved atoms by up to 0.06 Å. That took 1 step for the interstitial and 1 step for the saddle.", "No barrier is given for all three directions, since the search in the learned potential found no path in all three directions among the hops of up to 6.1 Å that it screened. Longer hops, and paths by way of any but the lowest few resting places, weren't tried.", "In the supercell the potential has 1.06 eV for the saddle that limits its own easiest path, and on the same structures, with no atom moved, a second potential, PET-OMat, has 0.84 eV.", "The search follows a limited number of forms and hops, and can miss a lower path. Of 3 candidate hops, 2 were followed to a saddle, and 1 of those proved to be several hops in a row."]}, "run_times": {"this_property": ["The learned potential PET-MAD, relaxations and nudged elastic bands for an interstitial's hops (81 atoms, at least 2 paths, minima and saddles relaxed again with 321 atoms): 3.8 min on 16 vCPUs (Intel Xeon).", "The learned potential PET-MAD, finite-difference Hessian to precondition DFT's steps, 2 runs (81 atoms): 81 s to 1.7 min each on 4 vCPUs (AMD EPYC).", "r²SCAN single point, 4 runs (81 atoms, 50 k-points): 1.7 to 6.6 min each on 16 vCPUs, summing to 15 min.", "Together these used 5.2 vCPU-hours."]}}